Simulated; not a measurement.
{"formula": "InTaO4", "space_group": "P2/c", "property": "the elastic constants, and the bulk, shear and Young's moduli", "method": {"name": "small strains, starting from the crystal as relaxed in revPBE", "program": "our DFT code", "run_in": "revPBE", "as_run": ["Our DFT code strained the relaxed crystal, in revPBE."], "in_general": "The cell is strained slightly along each independent direction, its atoms are relaxed, and the elastic constants are read from the stresses, in the ground state's own method and magnetic order. The moduli are Hill's means for a dense polycrystal at 0 K. They say how a perfect crystal gives at first, and nothing of when it yields or breaks. Our DFT code, VASP or ABINIT gives the forces and stresses, and our own scripts fit the constants to them. Outside our DFT code they also relax the atoms, and they correct VASP's stress for its cutoff."}, "notes": ["Our DFT code strained the relaxed crystal, in revPBE."], "structure": {"cell": {"a": 4.912, "b": 5.917, "c": 5.245, "beta": 91.45}, "sites": [["In", "2e", 0, 0.1761, 0.25], ["Ta", "2f", 0.5, 0.6706, 0.25], ["O", "4g", 0.2411, 0.1241, 0.6007], ["O", "4g", 0.288, 0.3957, 0.0633]], "relaxed_in": "revPBE", "starting_structure": "a measured one from the Crystallography Open Database"}, "values": {"bulk_modulus_in_GPa": 159, "shear_modulus_in_GPa": 65, "Young's_modulus_in_GPa": 171}, "notes_on_the_results": {"notes": ["Elastic constants in GPa (atoms relaxed under strains of about 1%, x along a and y in the plane of a and b): C₁₁ = 232, C₁₂ = 124, C₁₃ = 128, C₂₂ = 223, C₂₃ = 103, C₃₃ = 272, C₄₄ = 70.7, C₅₅ = 81.6, C₆₆ = 54.3, C₁₅ = 6.6, C₂₅ = −0.5, C₃₅ = 16.7, C₄₆ = −6.8.", "A polycrystal, by Hill's mean: bulk modulus 159 GPa, shear modulus 64.6 GPa, Young's modulus 171 GPa, Poisson's ratio 0.32."]}, "run_times": {"this_calculation": ["Our DFT code, revPBE relaxation in a fixed cell for the elastic constants, 5 runs (12 atoms, 120 k-points): from 17 s (1 step) to 23 s (7 steps) on 4 vCPUs, summing to 99 s.", "Our DFT code, revPBE relaxation in a fixed cell for the elastic constants, 4 runs (12 atoms, 120 k-points): from 11 s to 20 s (both of those: 7 steps) on 16 vCPUs (AMD EPYC), summing to 58 s.", "Together these used 22 vCPU-minutes."]}}